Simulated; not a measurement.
{"formula": "Ti3Sn", "space_group": "Pm-3m", "property": "surface energy and work function", "of": {"face": "(1 1 0)", "termination": "half a plane of TiSn, with 2 Ti at 1.48 Å beneath it as cut"}, "method": {"name": "r²SCAN on a slab", "program": "dft"}, "notes": ["Those differ slightly, which adds to the error of any difference between the runs, and can by itself fail a check.", "The cut leaves half of one plane on each side, and a face that ends in a whole plane can have very different values.", "The cut breaks 24.1 Ti–Sn (2.96 Å) and 24.1 Ti–Ti (2.96 Å) bonds per nm², for the two new faces together.", "The slab is bare and stoichiometric. A learned potential (PET-OMat) chose its cut and starting positions, from which r²SCAN relaxed it.", "The values leave out spin–orbit coupling.", "The remaining notes are on the crystal's structure and ground state.", "A real form can lie above another if it is made at high pressure or temperature. DFT can also misrank two forms, as r²SCAN puts rutile above anatase, and hcp Co above bcc.", "r²SCAN can give a metal moments that are too large, or that the real one lacks, and can choose the wrong order."], "caution": "Some of these results are doubtful; see the notes after them.", "values": {"surface_energy_J_per_m2": null, "work_function_eV": null}, "structure": {"cell": {"a": 4.192}, "sites": [["Ti", "3c", 0, 0.5, 0.5], ["Sn", "1a", 0, 0, 0]], "relaxed_in": "r²SCAN", "starting_structure": "a calculated one from the Materials Project", "slab": {"atoms": 32, "thickness_A": 11.9, "surface_cell": {"a": 5.93, "b": 8.38, "gamma": 90.0}}}, "ground_state": {"method": "r²SCAN", "program": "dft", "energy_above_hull_meV_per_atom": 41, "magnetic_order": "ferromagnetic"}, "notes_on_the_results": {"notes": ["The slab, or the cell that it's set against, may not have kept the crystal's state of spins and orbitals. So its figures are unreliable, and none is given as a value.", "The remaining notes are on the crystal's structure and ground state.", "The crystal lies 41 meV per atom above another structure of this formula, one built by analogy in space group Pm-3n."], "on_the_method": {"known_error": "None applies, since it gives no value."}}, "run_times": {"this_property": ["The learned potential PET-OMat, first guess at the structure, which DFT may not use (4 atoms): 13 s on 4 vCPUs (Intel Xeon).", "The learned potential PET-OMat, screening and relaxations of candidate slabs, 3 runs (at most 96 atoms): from 26 s (1 face) to 73 s (8 faces) on 16 vCPUs, summing to 2.1 min.", "r²SCAN relaxation in a fixed cell, 3 runs (spin-polarised, cell with vacuum): from 93 s (12 atoms, 81 k-points, 4 steps) to 13 min (32 atoms, 35 k-points, 7 steps) on 16 vCPUs (AMD EPYC), summing to 18 min.", "r²SCAN single point, 2 runs (spin-polarised, cell with vacuum): 70 s (20 atoms, 100 k-points) and 3.2 min (16 atoms, 130 k-points) on 16 vCPUs (AMD EPYC).", "r²SCAN single point (32 atoms, 70 k-points, spin-polarised, cell with vacuum): 42 min on 32 vCPUs (Intel Xeon).", "r²SCAN single point, 3 runs (4 atoms, spin-polarised): from 20 s (2,704 k-points) to 55 s (2,860 k-points) on 4 vCPUs (AMD EPYC), summing to 2.2 min.", "r²SCAN single point, 3 runs (spin-polarised): from 23 s (12 atoms, 169 k-points, cell with vacuum) to 1.8 min (32 atoms, 70 k-points, cell with vacuum) on 16 vCPUs (AMD EPYC), summing to 2.7 min.", "r²SCAN relaxation in a fixed cell, 2 runs (spin-polarised, cell with vacuum, 6 steps): 46 s (16 atoms, 63 k-points) and 1.9 min (32 atoms, 35 k-points) on 16 vCPUs (AMD EPYC).", "r²SCAN single point, with its SCF unconverged (32 atoms, 70 k-points, spin-polarised, cell with vacuum): 17 min on 16 vCPUs (AMD EPYC).", "Together these used 35 vCPU-hours.", "These runs were for 5 cuts of its faces together."]}}